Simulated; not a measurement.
{"formula": "MnTe6O13", "space_group": "R-3", "property": "orbital make-up of the electronic states", "method": {"name": "r²SCAN+U (U = 1.7 eV on Mn), with Löwdin's projections of the states", "program": "our DFT code", "known_error": "In our tests on eleven compounds of Cr to Ni, VASP's U, which acts on other orbitals than our DFT code's, gave the d states 1 to 9 points more of the valence edge, in one made the lowest empty state another band's, and moved the d states' centre up by up to 0.4 eV and the anion's p down by up to 0.6 in the five where those were compared, while another choice of orbitals often changes a share by 10 to 60% of itself."}, "notes": ["Our DFT code projects the states on free atoms' orbitals, made orthogonal by Löwdin's method, and our own script averages over energy, so counts and shares are approximate.", "A shell's centre is the mean energy of the middle 80% of its filled states, over all its element's atoms, and its marks are the means around their 10% and 90% points. Its count includes its share of the bonds, so a formally empty shell has one too.", "What a shell has below the lowest energy that is counted, as in the 2s bands of N, O and F, is left out, so its count can be short.", "Energies are from the valence-band top, and states are counted down to −12 eV, or −17 for Te 5s. A shell may have gaps between its marks, so its centre is a mean and needn't be a level. Weight in a distant band can pull a mark far out, and the centre too.", "The U lowers the filled states of the shell that it acts on and raises the empty ones, so these figures depend on its size.", "The shares of the highest filled and the lowest empty state are means over any states that are degenerate with them. Those within 0.3 eV can differ, since a flatter band nearby can outweigh that state.", "The rest of the states lies in shells that aren't named, such as most elements' outer s, or in no orbital, as between the atoms. Most metals' empty p shells aren't projected on, so their neighbours' counts and shares take in part of that weight.", "These states are calculated without spin–orbit coupling, which would split Te 5p.", "The remaining notes are on the crystal's structure and ground state.", "In our tests on oxides of divalent Mn or Ni, the gap in r²SCAN with a U was mostly too narrow, by up to 1.8 eV.", "r²SCAN+U can choose the wrong magnetic order, or give one to a crystal that really has none."], "values": {"filled_shells": {"Mn 3d": {"electrons_per_atom": 5.1, "centre_eV": -1.91, "lower_mark_eV": -4.5, "upper_mark_eV": 0.0}, "Te 5s": {"electrons_per_atom": 1.4, "centre_eV": -8.98, "lower_mark_eV": -12.0, "upper_mark_eV": -1.6}, "Te 5p": {"electrons_per_atom": 1.9, "centre_eV": -5.12, "lower_mark_eV": -7.4, "upper_mark_eV": -1.7}, "O 2p": {"electrons_per_atom": 5.0, "centre_eV": -3.61, "lower_mark_eV": -7.1, "upper_mark_eV": -1.6}}, "shares_within_0.3_eV_of_the_valence_band_top_percent": {"Mn 3d": 52, "O 2p": 37, "Te 5p": 5, "Te 5s": 1, "the rest": 5}, "shares_within_0.3_eV_of_the_conduction_band_bottom_percent": {"Te 5p": 66, "O 2p": 15, "Te 5s": 1, "the rest": 17}, "shares_of_the_highest_filled_state_percent": {"Mn 3d": 51, "O 2p": 38, "Te 5p": 5, "Te 5s": 1, "the rest": 4}, "shares_of_the_lowest_empty_state_percent": {"Te 5p": 67, "O 2p": 16, "the rest": 17}}, "structure": {"cell": {"a": 10.28, "c": 19.419}, "sites": [["Mn", "6c", 0, 0, 0.2435], ["Te", "18f", 0.0604, 0.231, 0.9083], ["Te", "18f", 0.0839, 0.2372, 0.4032], ["O", "6c", 0, 0, 0.4098], ["O", "18f", -0.0006, 0.7481, 0.4461], ["O", "18f", 0.0492, 0.1962, 0.8141], ["O", "18f", 0.0537, 0.1816, 0.0711], ["O", "18f", 0.0884, 0.8819, 0.3077]], "relaxed_in": "r²SCAN+U (U = 1.7 eV on Mn)", "starting_structure": "a measured one from the Crystallography Open Database"}, "ground_state": {"method": "r²SCAN+U", "program": "our DFT code", "energy_above_hull_meV_per_atom": 0, "magnetic_order": "antiferromagnetic"}, "run_times": {"this_property": ["Our DFT code, r²SCAN+U single point with density of states (40 atoms, 3×3×3 k-mesh, 7×7×7 k-mesh for the density of states, spin-polarised): 6.6 min on 16 vCPUs (AMD EPYC)."]}}